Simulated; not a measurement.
{"formula": "Mg2Zn3SeS4", "space_group": "I-4m2", "property": "point defect", "of": {"defect": "Se on S's site", "site": ["S", "4f", 0, 0.5, 0.0467]}, "method": {"name": "HSE06 supercell at one k-point, with the atoms held where r²SCAN left them after a search in PBEsol, and corrected for its size", "program": "VASP 6.6.1, with our DFT code for the band gap and the permittivities, and pydefect 0.10.1 for the correction", "known_error": "This sort of defect wasn't checked systematically, but donors' levels deeper than 0.1 eV were 0.3 eV from measured ones on average, and anion vacancies' 0.5 eV; it binds localised holes less deeply than our study in r²SCAN, by up to 2 eV in the widest gaps."}, "notes": ["An electron that might trap itself beside it wasn't sought. Only the nearest neighbours are listed, so longer bonds may be left out.", "The remaining notes are on the crystal's structure and ground state.", "The gap in r²SCAN is typically 20 to 30% too narrow, by our tests."], "caution": "Some of these results are doubtful; see the notes after them.", "structure": {"cell": {"a": 3.917, "c": 27.898}, "sites": [["Mg", "4e", 0, 0, 0.1925], ["Zn", "2a", 0, 0, 0], ["Zn", "4e", 0, 0, 0.4066], ["Se", "2c", 0, 0.5, 0.25], ["S", "4f", 0, 0.5, 0.0467], ["S", "4f", 0, 0.5, 0.6403]], "relaxed_in": "r²SCAN", "starting_structure": "a calculated one, made by putting other elements into a structure from the Materials Project or the Crystallography Open Database and relaxing it with the learned potential PET-OMat"}, "values": {"host_band_gap_eV": 3.53, "stable_charges": [0], "transition_levels": []}, "ground_state": {"method": "r²SCAN", "program": "our DFT code", "energy_above_hull_meV_per_atom": 41, "magnetic_order": "none"}, "notes_on_the_results": {"notes": ["Charges from +2 to −2 were calculated, in a supercell of 90 atoms whose images lie 11.7 Å apart. There, at one mean-value k-point, away from Γ, VASP relaxed 16 defect structures with PBEsol, and then, with r²SCAN, the best at each charge that the defect held. A relaxation stops, often at its first step in the second functional, once it is predicted to gain under 4 meV more in the first or 8 meV in the second, and that gain is counted. One that runs out of steps may have up to 50 meV left. The size correction (after Kumagai and Oba) uses a static permittivity of 7.5 to 7.9 by axis. Of two sites it is on the one that is lowest at a charge of 0, by 0.09 eV in PBEsol. Its other charges were started only there, and on another site its levels may differ.", "VASP then ran HSE06 on three of the defect's structures and on the perfect cell, with the atoms held. Those are the states that were stable in r²SCAN or might become so, and the hybrid hasn't tested any other charge. The valence-band top is the perfect cell's highest level, moved by r²SCAN's step from its k-point to the true top, and the gap of 3.5 eV is HSE06's by our DFT code.", "The defect is neutral at every Fermi level, with no level found in the gap. No positive state was found to be stable in the gap (though the crossing (+2/0) lies only 0.01 eV inside the valence band). No negative state was found to be stable in the gap.", "Counting from the valence-band top, the study from r²SCAN's energies, in the same gap, has (+1/0) at 0.01 eV. That study's energy at a charge of +1 isn't plain r²SCAN's, whose self-interaction tends to spread a carrier. The trapped hole's energy is taken from its orbital, as calculated in the same structure without that carrier.", "At a charge of 0, it has 4 Zn at 2.44 Å, where S had 4 Zn at 2.35 Å.", "HSE06 often makes so wide a gap too narrow, by a few tenths of an eV or, in the widest, by over 2 eV, so levels may lie further from one edge or both than is given, and one just inside the true gap may be missed."]}, "run_times": {"this_property": ["Our DFT code, r²SCAN single point (10 atoms, 49 k-points): 7 s on 4 vCPUs (AMD EPYC).", "Our DFT code, HSE06 single point with band energies (10 atoms, 49 k-points, bands at 2 k-points): 62 s on 16 vCPUs (AMD EPYC).", "Our DFT code, r²SCAN single point with band energies (10 atoms, 144 k-points, bands at 4 k-points): 10 s on 4 vCPUs (AMD EPYC).", "Our DFT code, r²SCAN DFPT Γ-point phonons, permittivity and Born charges with their ground state (10 atoms, 81 k-points, further k-points of its own for the field's response): 51 s on 4 vCPUs (AMD EPYC 9R45).", "pydefect, finite-size charge corrections, 18 runs: 2 to 5 s each on 4 vCPUs (AMD EPYC), summing to 46 s.", "Its runs, timed or not, include those on the perfect crystal, and the semilocal search for the defect's structures."]}}